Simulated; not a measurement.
{"formula": "C15H13N3O3", "space_group": "P-1", "property": "band gap", "method": {"name": "HSE06, without phonons or spin–orbit coupling, but for the values that name the coupling", "program": "dft", "known_error": ""}, "notes": ["Coordinates of k are in the reciprocal axes of the conventional cell."], "structure": {"cell": {"a": 6.778, "b": 9.612, "c": 11.086, "alpha": 71.92, "beta": 79.43, "gamma": 74.06}, "sites": [["C", "2i", 0.0217, 0.2862, 0.4509], ["C", "2i", 0.0474, 0.6672, 0.4368], ["C", "2i", 0.1004, 0.3012, 0.6512], ["C", "2i", 0.1796, 0.9811, 0.172], ["C", "2i", 0.2243, 0.211, 0.4288], ["C", "2i", 0.229, 0.5911, 0.3811], ["C", "2i", 0.306, 0.2254, 0.6285], ["C", "2i", 0.3229, 0.7161, 0.9651], ["C", "2i", 0.3262, 0.5166, 0.1766], ["C", "2i", 0.325, 0.2169, 0.992], ["C", "2i", 0.3648, 0.1812, 0.5175], ["C", "2i", 0.4036, 0.8294, 0.876], ["C", "2i", 0.4072, 0.3309, 0.9043], ["C", "2i", 0.4163, 0.6354, 0.0763], ["C", "2i", 0.4208, 0.1359, 0.1024], ["H", "2i", 0.0436, 0.0746, 0.1631], ["H", "2i", 0.1517, 0.8899, 0.2552], ["H", "2i", 0.1886, 0.6884, 0.9466], ["H", "2i", 0.1874, 0.1945, 0.9731], ["H", "2i", 0.2154, 0.9413, 0.0865], ["H", "2i", 0.24, 0.4644, 0.1362], ["H", "2i", 0.2725, 0.1751, 0.3423], ["H", "2i", 0.3335, 0.8917, 0.7884], ["H", "2i", 0.329, 0.3954, 0.8202], ["H", "2i", 0.3816, 0.5427, 0.4103], ["H", "2i", 0.4144, 0.2008, 0.6972], ["H", "2i", 0.4466, 0.4305, 0.2284], ["H", "2i", 0.523, 0.1233, 0.4973], ["O", "2i", 0.0512, 0.7133, 0.7444], ["O", "2i", 0.3, 0.6211, 0.6169], ["O", "2i", 0.3519, 0.024, 0.1949], ["N", "2i", 0.0137, 0.3546, 0.7527], ["N", "2i", 0.1176, 0.6811, 0.6432], ["N", "2i", 0.1813, 0.5818, 0.2713]], "relaxed_in": "r²SCAN+rVV10", "starting_structure": "a measured one from the Crystallography Open Database"}, "values": {"band_gap_eV": 2.47, "gap_type": "direct", "valence_top_at": "zone-boundary point k = (0, 0, 0.5)", "conduction_bottom_at": "zone-boundary point k = (0, 0, 0.5)", "least_direct_gap_eV": 2.47, "band_gap_with_spin_orbit_eV": 2.47}, "ground_state": {"method": "r²SCAN+rVV10", "program": "dft", "energy_above_hull_meV_per_atom": 333, "band_gap_eV": 1.71, "magnetic_order": "none"}, "notes_on_the_results": {"notes": ["The conduction bands are as low at the zone-boundary point k = (0.5, 0, 0.5), to within 0.01 eV.", "Spin–orbit coupling doesn't change the gap in r²SCAN on this structure, and so is taken not to change HSE06's."]}, "run_times": {"this_property": ["HSE06 single point with band energies (68 atoms, 18 k-points, bands at 8 k-points): 45 s on 32 vCPUs (Intel Xeon).", "r²SCAN single point, 2 runs (68 atoms): 15 s (18 k-points) and 36 s (72 k-points) on 16 vCPUs (Intel Xeon).", "r²SCAN single point with band energies, 2 runs (68 atoms, 18 k-points): 30 s (bands at 54 k-points) and 51 s (bands at 96 k-points) on 16 vCPUs (Intel Xeon).", "r²SCAN+SOC single point with band energies (68 atoms, 18 k-points, with a search for the band edges over many further k-points): 37 s on 16 vCPUs (Intel Xeon).", "Together these used 69 vCPU-minutes.", "Of these, the runs added for a study of the band edges with spin–orbit coupling (methods run: r²SCAN, r²SCAN+SOC) used 45 vCPU-minutes.", "A calculation may also rest on runs that weren't added for it."]}}